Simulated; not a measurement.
{"property": "binding energies and charge levels of a defect pair", "host": "SiGe, ordered as zinc blende (the real alloy is random)", "formula": "SiGe", "space_group": "F-43m", "defect": "Sn on a site of Ge next to a vacancy of Ge", "symbol": "Sn_Ge–v_Ge", "method": "The defects' values and the gaps are calculated by DFT, and not measured. The main ones are the hybrid HSE06's, with r²SCAN's beside them where those were obtained. The program is the DFT code (and for some runs version 0.2.0), a plane-wave PAW code, at 420 eV, with one mean-value k-point in each supercell. In every functional the cell is held at r²SCAN's lattice, and the host's sites and the distances between them are r²SCAN's. At each charge r²SCAN relaxed many starts in the small cell (sites, bonds made or broken, spins and random moves), and the best of those in the main cell. HSE06 then relaxed the best few at the charges that might be stable, with further starts where a carrier might settle on one atom. In the main cell the lowest states' energies add r²SCAN's change from that k-point to a 2×2×2 mesh. Charged cells have Kumagai and Oba's correction (Phys. Rev. B 89, 195205), by our own code, with the static permittivity. Band edges are the perfect crystal's in the same functional, a hybrid's from a coarse mesh plus r²SCAN's change to a fine one, and they aren't shifted to the measured gap. As a check of the size, r²SCAN's lowest structures were relaxed again in the large cell. There is no spin–orbit coupling, dispersion term or vibrational energy. Each run's spin is collinear and fixed. Open shells with no net spin were tried only on dangling bonds in a covalent crystal, or where some moments had turned over by themselves. Holes on separate anions were mostly tried only with parallel spins, so their net spin is undecided.", "known_error": "Against 60 measured levels of pairs, most of them in Si and none a deep one in an oxide, this method's HSE06 missed by 0.09 eV on average and by at most 0.42, so close levels or spins may be in the wrong order, and 14 of the 60 came out metastable or at or beyond a band's edge. Against 18 measured binding energies HSE06 missed by 0.21 eV on average and by at most 0.74, nearly always binding too strongly. Other functionals' values weren't checked against measurements. Levels in wide-gap oxides and nitrides are probably less sure, since they move with the share of exact exchange. The large cell moved about 95% of r²SCAN's levels and bindings by 0.09 eV or less, though it tends to move a layered host's further. Searching 61 defects again, with three times the random moves, found a lower state in HSE06 for 5 of them, by 0.2 to 0.5 eV, and at 7 of 183 stable charges.", "definitions": "The two parts are nearest neighbours of their kinds of site, and an interstitial lies beside its partner or on an atom beside it. A binding energy is the separate parts' energy less the pair's, so it's positive where they attract. At a fixed charge the parts share it in the cheapest way that their counted states allow, which may leave a hole (h⁺) or an electron (e⁻) to the crystal. At a given Fermi level each has its own stable charge, and electrons come and go at that level. A neutral defect is the lowest of its neutral state and its charged ones with their carriers given to the crystal, at the band's edge or self-trapped. Each charge has the lowest sites, shape and spin that were found for it, so a level may join states on unlike sites. Levels are thermodynamic. Stable charges, structures and unlabelled values are HSE06's. A level at or just beyond an edge is of a localised state, and may lie inside the real gap, above all where HSE06's is too narrow. Another functional's values are for the same charges, from its own valence band, and may lie outside its own gap. They're left out where no such state was obtained in it, or its lowest isn't counted. A state isn't counted if a carrier has over 30% of its weight spread on the far half of the atoms, so shallow, hydrogen-like levels are missing, and such a donor or acceptor shows as charged across the gap. Nor is one in which the host breaks down at an extreme charge, by joining its anions with more holes than the parts bring or by further atoms leaving their sites, though most that have a milder charge's shape do count, as do most pairs with v_O at +2. Such states weren't searched in full. A state's energy is its cell's less the perfect cell's, with its electrons exchanged at the valence band's top and no reservoir for its atoms. Its nearest atoms are in Å from its middle. An atom's moment is the spin in its share of the cell, which can be a neighbour's dangling bond's. A small v is a vacancy.", "notes_with_values_in_HSE06_unless_they_name_another_method": ["Some of these results are doubtful; see the notes after them."], "band_gap_eV": {"HSE06": 1.1, "r2SCAN": 0.77}, "binding_energies": {"at_fixed_charge": [{"reaction": "Sn_Ge(0) + v_Ge(0) → Sn_Ge–v_Ge(0)", "binding_eV": {"HSE06": 0.41, "r2SCAN": 0.4, "r2SCAN_in_the_large_cell": 0.39}}, {"reaction": "Sn_Ge(0) + v_Ge(-1) → Sn_Ge–v_Ge(-1)", "binding_eV": {"HSE06": 0.43, "r2SCAN": 0.42, "r2SCAN_in_the_large_cell": 0.41}}, {"reaction": "Sn_Ge(0) + v_Ge(-2) → Sn_Ge–v_Ge(-2)", "doubt": "Undecided, since in HSE06 it would move by +0.9 eV with the rearranged states that aren't counted.", "binding_eV": {"HSE06": 0.27, "r2SCAN": 0.26, "r2SCAN_in_the_large_cell": 0.24}}], "by_fermi_level_in_HSE06": [{"fermi_level": "the valence band's top", "reaction": "Sn_Ge(0) + v_Ge(0) → Sn_Ge–v_Ge(0)", "binding_eV": {"HSE06": 0.41}}, {"fermi_level": "mid-gap", "reaction": "Sn_Ge(0) + v_Ge(-1) → Sn_Ge–v_Ge(-1)", "doubt": "Undecided, since in HSE06 it would move by +0.7 eV with the rearranged states that aren't counted.", "binding_eV": {"HSE06": 0.43}}, {"fermi_level": "the conduction band's bottom", "reaction": "Sn_Ge(0) + v_Ge(-3) → Sn_Ge–v_Ge(-2) + e⁻", "doubt": "Undecided, since in HSE06 it would move by +0.9 eV with the rearranged states that aren't counted.", "binding_eV": {"HSE06": 0.2}}], "between_neutral_defects_in_HSE06": {"binding_eV": {"HSE06": 0.41}, "with_their_carriers_in_the_crystal": []}, "further_apart_in_r2SCAN": {"charge": 0, "about": "Some pairings beyond nearest neighbours, on the nearest pair's kinds of site, each relaxed once at its spin, with no search. A negative energy means that it's bound more strongly.", "pairings": [{"sites_apart_Å": 5.55, "energy_above_the_nearest_pair_eV": {"r2SCAN": 0.38}}]}}, "stable_charges_in_HSE06": [0, -1, -2], "charge_transition_levels": [{"transition": "(0/-1)", "above_valence_band_eV": {"HSE06": 0.5, "r2SCAN": 0.32, "r2SCAN_in_the_large_cell": 0.32}, "below_conduction_band_in_HSE06_eV": 0.59}, {"transition": "(-1/-2)", "above_valence_band_eV": {"HSE06": 0.98, "r2SCAN": 0.76, "r2SCAN_in_the_large_cell": 0.79}, "below_conduction_band_in_HSE06_eV": 0.12}], "parts_alone": {"Sn_Ge": {"stable_charges_in_HSE06": [0], "charge_transition_levels": []}, "v_Ge": {"stable_charges_in_HSE06": [0, -1, -2, -3], "charge_transition_levels": [{"transition": "(0/-1)", "above_valence_band_eV": {"HSE06": 0.52, "r2SCAN": 0.34, "r2SCAN_in_the_large_cell": 0.33}, "below_conduction_band_in_HSE06_eV": 0.57}, {"transition": "(-1/-2)", "above_valence_band_eV": {"HSE06": 0.81, "r2SCAN": 0.61, "r2SCAN_in_the_large_cell": 0.63}, "below_conduction_band_in_HSE06_eV": 0.28}, {"transition": "(-2/-3)", "above_valence_band_eV": {"HSE06": 1.03}, "below_conduction_band_in_HSE06_eV": 0.06}], "levels_at_or_just_beyond_an_edge_in_HSE06": [{"transition": "(+1/0)", "above_valence_band_eV": {"HSE06": -0.07, "r2SCAN": -0.11, "r2SCAN_in_the_large_cell": -0.06}, "below_conduction_band_in_HSE06_eV": 1.17}]}}, "states": [{"method": "HSE06, with r²SCAN's change to the finer mesh in its energy", "charge": 2, "stable_for_fermi_levels_eV": null, "net_spin_μB": 0, "structure": "One Sn lies 0.31 Å from a 4-fold site of Ge, with 4 Si at 2.55 to 2.69 Å. A 4-fold site of Ge is empty, 3.62 Å from the Sn.", "energy_eV": {"HSE06": 2567.954}, "of_which_Kumagai_Oba_correction_eV": 0.211}, {"method": "HSE06, with r²SCAN's change to the finer mesh in its energy", "charge": 1, "stable_for_fermi_levels_eV": null, "net_spin_μB": 1, "structure": "One Sn lies 0.32 Å from a 4-fold site of Ge, with 4 Si at 2.55 to 2.69 Å. A 4-fold site of Ge is empty, 3.60 Å from the Sn. Its largest moments, in μB, are 0.52 on Si.", "energy_eV": {"HSE06": 2567.747}, "of_which_Kumagai_Oba_correction_eV": 0.025}, {"method": "HSE06, with r²SCAN's change to the finer mesh in its energy", "charge": 0, "stable_for_fermi_levels_eV": [0.0, 0.5], "net_spin_μB": 0, "structure": "One Sn lies 0.37 Å from a 4-fold site of Ge, with 4 Si at 2.55 to 2.69 Å. A 4-fold site of Ge is empty, 3.56 Å from the Sn.", "energy_eV": {"HSE06": 2567.622}, "of_which_Kumagai_Oba_correction_eV": 0, "nearest_atoms": ["Sn -0.03 1.26 -1.26", "Si -1.45 -0.36 0.36", "Si -1.43 -2.28 2.28", "Si 1.46 -2.34 0.19", "Si 1.46 -0.19 2.34", "Si 1.48 0.03 -2.91", "Si 1.48 2.91 -0.03", "Si -1.41 2.84 -2.85"], "next_state_found": {"method": "HSE06, with r²SCAN's change to the finer mesh in its energy", "higher_by_eV": {"HSE06": 0.07}, "net_spin_μB": 0, "structure": "One Sn lies 0.36 Å from a 4-fold site of Ge, with 4 Si at 2.55 to 2.69 Å. A 4-fold site of Ge is empty, 3.57 Å from the Sn. Its largest moments, in μB, are 0.49 on Si and -0.44 on Si. With opposed moments it may be a broken-symmetry stand-in, in which case the true spin state and the gaps to other spins may differ."}}, {"method": "HSE06, with r²SCAN's change to the finer mesh in its energy", "charge": -1, "stable_for_fermi_levels_eV": [0.5, 0.98], "net_spin_μB": 1, "structure": "One Sn lies 0.38 Å from a 4-fold site of Ge, with 4 Si at 2.55 to 2.69 Å. A 4-fold site of Ge is empty, 3.55 Å from the Sn. Of the host's other atoms, these have drawn together: Si–Si from 3.92 to 2.65 Å. Its largest moments, in μB, are 0.35 on Si and 0.12 on Si.", "energy_eV": {"HSE06": 2568.124}, "of_which_Kumagai_Oba_correction_eV": 0.132, "nearest_atoms": ["Sn -1.25 -1.25 0.02", "Si 0.40 0.38 1.38", "Si 2.26 2.25 1.38", "Si 0.10 2.40 -1.29", "Si 2.48 0.02 -1.36", "Si -0.03 -2.93 -1.47", "Si -2.92 -0.02 -1.48", "Si -2.84 -2.84 1.41"], "next_state_found": {"method": "HSE06", "higher_by_eV": {"HSE06": 0.4}, "net_spin_μB": 3, "structure": "One Sn lies on a 4-fold site of Ge, with 4 Si at 2.55 to 2.60 Å. A 4-fold site of Ge is empty, 3.75 Å from the Sn. Its largest moments, in μB, are 0.47 on Si, 0.44 on Si, 0.36 on Si and 0.31 on Si."}}, {"method": "HSE06, with r²SCAN's change to the finer mesh in its energy", "charge": -2, "stable_for_fermi_levels_eV": [0.98, 1.1], "net_spin_μB": 2, "structure": "One Sn lies on a 4-fold site of Ge, with 4 Si at 2.55 to 2.64 Å. A 4-fold site of Ge is empty, 3.65 Å from the Sn. Its largest moments, in μB, are 0.31 on Si, 0.25 on Si, 0.19 on Si and 0.15 on Si.", "energy_eV": {"HSE06": 2569.101}, "of_which_Kumagai_Oba_correction_eV": 0.426, "nearest_atoms": ["Sn -1.29 -1.29 0.04", "Si 0.36 0.34 1.29", "Si 2.37 2.36 1.22", "Si 0.21 2.38 -1.28", "Si 2.43 0.15 -1.32", "Si -0.02 -2.89 -1.49", "Si -2.88 0.00 -1.49", "Si -2.85 -2.85 1.40"]}], "search": {"charges_tried": [-4, -3, -2, -1, 0, 1, 2, 3, 4], "r2SCAN_relaxations_in_the_small_cell": 438, "r2SCAN_relaxations_in_the_main_cell": 103, "HSE06_relaxations": 22}, "host_crystal": {"lattice": "relaxed in r²SCAN", "primitive_cell_Å": ["2.7725 -2.7725 0.0000", "-2.7725 0.0000 -2.7724", "2.7725 2.7725 0.0000"], "atoms_Å": ["Ge 2.7725 2.7725 0.0000", "Si 1.3863 -1.3863 -1.3862"], "static_permittivity_in_r2SCAN_xx_yy_zz": [13.0, 13.0, 13.0], "supercells": {"small": {"atoms": 64, "nearest_image_Å": 11.1}, "main": {"atoms": 216, "nearest_image_Å": 16.6, "matrix": [[3, 6, 3], [3, 0, 3], [3, 0, -3]], "k_point": [0.23, -0.23, -0.25]}, "large": {"atoms": 512, "nearest_image_Å": 22.2}}}, "notes_on_the_results": {"notes_with_values_in_HSE06_unless_they_name_another_method": ["Sn_Ge–v_Ge(0) is metastable: in r²SCAN the same atoms are 1.13 eV lower as another defect, which isn't counted and wasn't itself searched. There: One Si lies on a 4-fold site of Ge, with 3 Si at 2.34 to 2.40 Å and 1 Sn at 2.99 Å. One Sn lies between the sites, with 4 Si at 2.76 to 2.99 Å and 2 Ge at 2.92 to 3.01 Å. A 4-fold site of Si is empty, 2.34 Å from the Si and 1.35 Å from the Sn. A 4-fold site of Ge is empty, 3.79 Å from the Si and 1.05 Å from the Sn. The two empty sites are 2.40 Å apart. Those two atoms are 2.99 Å apart.", "Sn_Ge–v_Ge(-1) is metastable: in r²SCAN the same atoms are 1.17 eV lower as another defect, which isn't counted and wasn't itself searched. There: One Si lies on a 4-fold site of Ge, with 3 Si at 2.34 to 2.40 Å and 1 Sn at 2.95 Å. One Sn lies between the sites, with 4 Si at 2.75 to 2.95 Å and 2 Ge at 2.93 to 2.97 Å. A 4-fold site of Si is empty, 2.31 Å from the Si and 1.36 Å from the Sn. A 4-fold site of Ge is empty, 3.75 Å from the Si and 1.04 Å from the Sn. The two empty sites are 2.40 Å apart. Those two atoms are 2.95 Å apart. Its largest moments, in μB, are 0.17 on Si, 0.16 on Ge, 0.10 on Si and 0.10 on Si.", "Sn_Ge–v_Ge(-2) is metastable: in r²SCAN the same atoms are 1.63 eV lower as another defect, which isn't counted and wasn't itself searched. There: One Sn lies between the sites, with 3 Si at 2.74 to 2.75 Å and 3 Ge at 2.92 to 2.94 Å. One Si lies on a 4-fold site of Ge, with 4 Si at 2.35 to 2.38 Å. A 4-fold site of Si is empty, 1.40 Å from the Sn and 4.62 Å from the Si. Those two atoms are 4.06 Å apart.", "Sn_Ge–v_Ge(-2) is metastable: in HSE06 the same atoms are 1.45 eV lower as another defect, which isn't counted and wasn't itself searched. There: One Si lies on a 4-fold site of Ge, with 3 Si at 2.35 to 2.41 Å and 1 Sn at 2.86 Å. One Sn lies between the sites, with 4 Si at 2.75 to 2.86 Å and 2 Ge at 2.90 to 2.91 Å. A 4-fold site of Ge is empty, 3.70 Å from the Si and 1.08 Å from the Sn. A 4-fold site of Si is empty, 2.28 Å from the Si and 1.33 Å from the Sn. The two empty sites are 2.40 Å apart. Those two atoms are 2.86 Å apart.", "Sn_Ge(0) is metastable: in r²SCAN the same atoms are 0.19 eV lower as another defect, which isn't counted and wasn't itself searched. There: One Si lies on a 4-fold site of Ge, with 3 Si at 2.35 Å and 1 Sn at 2.54 Å. One Sn lies on a 4-fold site of Si, with 1 Si at 2.54 Å and 3 Ge at 2.58 Å. Those two atoms are 2.54 Å apart.", "v_Ge(+1) is metastable: in r²SCAN the same atoms are 0.64 eV lower as another defect, which isn't counted and wasn't itself searched. There: One Si lies on a 4-fold site of Ge, with 3 Si at 2.35 Å. A 4-fold site of Si is empty, 2.45 Å from the Si. Its largest moments, in μB, are 0.56 on Si.", "v_Ge(0) is metastable: in r²SCAN the same atoms are 0.52 eV lower as another defect, which isn't counted and wasn't itself searched. There: One Si lies on a 4-fold site of Ge, with 3 Si at 2.36 to 2.41 Å. A 4-fold site of Si is empty, 2.23 Å from the Si.", "v_Ge(-1) is metastable: in r²SCAN the same atoms are 0.57 eV lower as another defect, which isn't counted and wasn't itself searched. There: One Si lies on a 4-fold site of Ge, with 3 Si at 2.35 to 2.37 Å. A 4-fold site of Si is empty, 2.33 Å from the Si. Its largest moments, in μB, are 0.43 on Si, 0.31 on Ge and -0.29 on Ge.", "v_Ge(-1) has another spin within 0.1 eV, so its spin is undecided.", "v_Ge(-2) is metastable: in r²SCAN the same atoms are 0.67 eV lower as another defect, which isn't counted and wasn't itself searched. There: One Si lies on a 4-fold site of Ge, with 3 Si at 2.36 Å. A 4-fold site of Si is empty, 2.29 Å from the Si. Its largest moments, in μB, are 0.44 on Si, 0.25 on Ge and 0.25 on Ge.", "v_Ge(-2) is metastable: in HSE06 the same atoms are 0.58 eV lower as another defect, which isn't counted and wasn't itself searched. There: One Si lies 0.77 Å from a 4-fold site of Ge, with 3 Si at 2.47 to 2.51 Å and 3 Ge at 2.91 to 3.02 Å. A 4-fold site of Si is empty, 1.63 Å from the Si.", "v_Ge(-3) is metastable: in r²SCAN the same atoms are 1.57 eV lower as another defect, which isn't counted and wasn't itself searched. There: One Si lies on a 4-fold site of Ge, with 3 Si at 2.36 to 2.37 Å. A 4-fold site of Si is empty, 2.21 Å from the Si. Its largest moments, in μB, are 0.39 on Si."]}, "run_times": ["search of many r²SCAN relaxations, four at a time, in the small cell, 14 runs (63 to 64 atoms): 130 to 2,221 s each on 16 vCPUs (AMD EPYC).", "r²SCAN relaxation, in the main cell, 105 runs: 5 to 19 s each on one H100.", "HSE06 band edges, in the primitive cell (2 atoms): 12 s on 32 vCPUs (AMD EPYC).", "r²SCAN band edges, in the primitive cell, 2 runs (2 atoms): 7 to 19 s each on 32 vCPUs (AMD EPYC).", "HSE06 relaxation, in the main cell, 23 runs: 10 to 50 s each on one H100.", "r²SCAN single point, in the main cell on 2×2×2 k-points, 24 runs: 7 to 15 s each on one H100.", "r²SCAN single point, in the main cell, 8 runs: 4 to 7 s each on one H100.", "r²SCAN relaxation, in the large cell, 5 runs: 13 to 47 s each on one H100."]}